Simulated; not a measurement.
{"formula": "AlAs3O9", "space_group": "Cc", "property": "refractive index and optical absorption", "method": {"name": "r²SCAN by independent particles, moved to HSE06's gap, without excitons, local fields, phonons or spin–orbit coupling", "program": "dft", "known_error": "In our tests on 54 crystals with direct gaps over 1.2 eV, it missed the refractive index measured below the gap by 3% on average, while Abbe numbers were about a quarter too high, and absorption near the edge was often only half the measured."}, "notes": ["The remaining notes are on the crystal's structure and ground state.", "The gap in r²SCAN is typically 20 to 30% too narrow, by our tests."], "values": {"refractive_index_at_long_wavelengths": 1.72, "electronic_permittivity": 2.94, "refractive_index_at_589_nm": 1.74, "refractive_index_at_589_nm_by_polarisation": {"along b": 1.72, "at 59° from a": 1.74, "at 22° from c": 1.75}, "birefringence_at_long_wavelengths": 0.034, "birefringence_at_589_nm": 0.035, "abbe_number": 46, "onset_of_direct_absorption_at_1_per_μm_eV": 5.47, "onset_above_band_gap_eV": 0.53, "onset_of_direct_absorption_at_10_per_μm_eV": 6.03, "direct_absorption_at_589_nm_per_μm": 0, "efficiency_of_an_ideal_solar_cell_0.5_μm_thick_by_direct_absorption_percent": 0.0}, "structure": {"cell": {"a": 13.337, "b": 6.591, "c": 9.596, "beta": 126.55}, "sites": [["Al", "4a", 0, 0.233, 0], ["As", "4a", 0.1271, 0.1036, 0.8158], ["As", "4a", 0.2391, 0.468, 0.7317], ["As", "4a", 0.3711, 0.0826, 0.681], ["O", "4a", 0.0114, 0.106, 0.8326], ["O", "4a", 0.1123, 0.038, 0.1647], ["O", "4a", 0.145, 0.3515, 0.7758], ["O", "4a", 0.1455, 0.3772, 0.0721], ["O", "4a", 0.2688, 0.2813, 0.6321], ["O", "4a", 0.2768, 0.077, 0.0062], ["O", "4a", 0.3613, 0.4411, 0.4152], ["O", "4a", 0.4064, 0.0384, 0.3544], ["O", "4a", 0.4823, 0.1678, 0.6705]], "relaxed_in": "r²SCAN", "starting_structure": "a calculated one from the Alexandria database"}, "ground_state": {"method": "r²SCAN", "program": "dft", "energy_above_hull_meV_per_atom": 29, "magnetic_order": "none"}, "notes_on_the_results": {"notes": ["Every transition is moved up by 1.26 eV, which makes the least direct gap 4.96 eV, as in HSE06. That is also its band gap, to within 0.02 eV.", "The transition across r²SCAN's least direct gap, at Γ, is weak: its Kane energy 2|p|²/m is 0.11 eV, as a mean over polarisations. The first transition at that point whose mean Kane energy is 1 eV or more lies 0.70 eV higher.", "Direct absorption that is under 1 per μm, but can still matter in a thick piece, begins at the least direct gap of 4.96 eV.", "Some polarisation reaches 1 per μm at 5.31 eV, and at 5.65 eV all of them do, a spread of 0.34 eV. The first polarisation lies along b and the last at 11° from c, 90° apart.", "Up to 12 eV, the mean ε₂, smoothed by 0.1 eV, has a peak of 2.3 at 7.9 eV.", "The onsets share the error of HSE06's gap. In our tests on crystals other than halides to which it gave 4 to 6 eV, HSE06 missed 14 measured band gaps by 0.4 eV on average, nearly always too narrow, and 28 edges of absorption by as much, either way."]}, "run_times": {"this_property": ["HSE06 single point with band energies (26 atoms, 18 k-points, bands at 6 k-points): 43 s on 16 vCPUs (AMD EPYC).", "r²SCAN single point with independent-particle optics (26 atoms, 60 k-points, 177 bands, k·p interpolation between the k-points): 4.2 min on 4 vCPUs (Intel Xeon).", "r²SCAN single point with independent-particle optics (26 atoms, 60 k-points, 1 k-point for the optics, 44 empty bands): 24 s on 16 vCPUs (AMD EPYC).", "Together these used 34 vCPU-minutes."]}}